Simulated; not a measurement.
{"formula": "Ba8PdAu2Zn", "space_group": "P2/m", "property": "Mössbauer parameters", "of": {"nucleus": "197Au"}, "method": {"name": "r²SCAN", "program": "dft", "known_error": "Those of linear gold(I) were 11 to 38% too small, and those of square-planar gold(III) up to 1.9 mm/s off, most of all where the measured one is near zero. These runs use the DFT code's usual PAW data, as the ground state did."}, "notes": ["The hyperfine field rests on the calculated magnetic order, leaves out its orbital and dipolar parts, which can be as large, and isn't given as a value. It has hardly been tested at this nucleus, and may be several times off.", "Spin–orbit coupling is left out, which can move the gradients at and beside Au. In our tests it moved some heavy elements' by next to nothing, and Bi's in Bi₂Se₃ by over half.", "The gradients are those of the magnetic state, whose order, uneven filling of the orbitals or slight distortion can give a site a gradient or an asymmetry that the structure's symmetry forbids.", "The line was fitted to shifts from −1.47 to +2.45 mm/s, so one outside that range may be further off.", "The remaining notes are on the crystal's structure and ground state.", "r²SCAN can give a metal moments that are too large, or that the real one lacks, and can choose the wrong order."], "values": {"sites": {"Au": {"isomer_shift_mm_per_s": null, "quadrupole_splitting_mm_per_s": 0.23, "Vzz_1e21_V_per_m2": 1.96, "asymmetry": 0.79, "Vzz_axis": "along b", "contact_hyperfine_field_T": null}}}, "structure": {"cell": {"a": 7.707, "b": 9.752, "c": 7.857, "beta": 90.7}, "sites": [["Ba", "2m", 0.2766, 0, 0.6888], ["Ba", "2n", 0.2854, 0.5, 0.6773], ["Ba", "4o", 0.2169, 0.2354, 0.1806], ["Pd", "1a", 0, 0, 0], ["Au", "2l", 0.5, 0.2472, 0.5], ["Zn", "1b", 0, 0.5, 0]], "relaxed_in": "r²SCAN", "starting_structure": "a calculated one from the Alexandria database"}, "ground_state": {"method": "r²SCAN", "program": "dft", "energy_above_hull_meV_per_atom": 40, "magnetic_order": "antiferromagnetic"}, "notes_on_the_results": {"notes": ["The parameters are for atoms at rest. Velocities are for the γ ray of 77.3 keV. The splitting has the sign of eQVzz, for the ground level's tabulated quadrupole moment Q of +547 mb (Stone, IAEA, INDC(NDS)-0833, 2021).", "At Au the isomer shift comes out as +8.54 mm/s.", "At Au, a coarser mesh of k-points changes the quadrupole splitting by 0.02 mm/s.", "At Au the calculation gives a contact hyperfine field of zero.", "The isomer shift is against a source in Pt, from the density at the nucleus by a straight line that is fitted to the measured shifts of 12 sites. It misses those by nearly a fifth of their range, so the shift isn't given as a value."]}, "run_times": {"this_property": ["r²SCAN single point with electric field gradients (24 atoms, 168 k-points, spin-polarised): 15 min on 16 vCPUs (Intel Xeon).", "r²SCAN single point with electric field gradients on a coarser k-mesh as a check (24 atoms, 80 k-points, spin-polarised): 23 min on 16 vCPUs (Intel Xeon).", "Together these used 10 vCPU-hours."]}}